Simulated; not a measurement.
{"step": "BN* → B* + N*", "face": "NbSi₂(10-12)", "about": "Part of a survey of atoms and small clusters of C, B, Si and P, some with N or O, which a precursor or co-reactant might leave in the thermal atomic layer deposition of NbSi2 on itself. The slab was cut from the crystal at rev-vdW-DF2's lattice (a = 4.810, c = 6.607 Å), and is 7.6 Å thick, with its lowest 52% of atoms held and Si outermost. In rev-vdW-DF2 it had the lowest surface energy, by only 1 to 3%, of 24 endings of 6 low-index faces that aren't polar, each in its smallest cell, at chemical potentials midway between those of the film's equilibria with its two neighbouring solids. In rev-vdW-DF2's tests of this slab with Cl, CO and an adatom, a finer k-mesh than the energies' moved an energy of adsorption by up to 0.006 eV (0.5%), a wider cell (where the site was the same) by 0.01 eV (1.0%), and more held layers by 0.03 eV (2.5%), where the percentages are of those energies' mean size.", "method": "Plane-wave PAW DFT in our DFT code. rev-vdW-DF2 made the structures and vibrations, from starts that learned potentials proposed, and r²SCAN+rVV10, optB88-vdW and RPBE are single points on those structures. optB88-vdW is close kin to rev-vdW-DF2, so their agreement shows little, and RPBE has no dispersion, so it binds large fragments too weakly. A star marks what is adsorbed. Each fragment is alone in its cell on a clean face, where a film that grows is crowded and rough. Energies are electronic, with no zero-point energy unless they say so. The slab is Nb27Si60, with its lowest 45 atoms held, in a cell of 1.53 nm² by 22.5 Å, with a dipole correction. Its k-mesh is 2×2 shifted for structures and 3×3 shifted for energies, which are extrapolated from a Gaussian smearing of 0.2 eV. Each energy had a search for lower electronic states. rev-vdW-DF2's also tested for a magnet, and the other methods have spin only where it found one. Wavenumbers are with the slab held still, so by the reduced mass the stretch of a bond to one of its atoms is too low, by up to about half where that atom is much the lighter. Reactants and products are each at their lowest found, and apart, from runs that aren't among those timed here. Atoms count as bonded within 1.22 times the sum of their covalent radii plus 0.1 Å, and hollows of different stacking aren't told apart.", "search": "The learned potential PET-MAD began 18 scans and 40 guesses with the bonds half made, and refined the lowest, which it also tried at 24 other places. Another learned potential climbed from 32 copies of the lowest tops. DFT tried 1 of the lowest paths, and a lower one may exist. Moves between sites and conformers are taken to be faster than the step. One calculator jumped between all these structures, which is the likely cause of any warning on its trajectory's energy.", "known_errors": ["Against 15 barriers of small molecules on Ru, Rh, Ir and NiAl, derived from measurements (three are those of functionals that match molecular beams, one of them RPBE), the mean absolute error was 0.41 eV (46% of the mean size) in rev-vdW-DF2, 0.50 (55%) in r²SCAN+rVV10, 0.35 (39%) in optB88-vdW and 0.16 (18%) in RPBE. On average rev-vdW-DF2 put the 7 from the gas 0.56 eV (77%) too low, the 5 splittings on the surface 0.29 eV (31%) too low and the 3 recombinations 0.28 eV (22%) too high. In rev-vdW-DF2, 29 differences between them of over 0.2 eV (0.87 on average) were 58% off, and 86% had the right sign. So rev-vdW-DF2 missed our pass mark (0.2 eV and 25%, with differences under 50% off and 85% right in sign). RPBE met it. Trends between faces are barely tested. No measured case had a halogen, a precursor or a large ligand, or was on Mo or a silicide.", "No measured case had B, Si, P, a bare cluster or a C–C scission, and the error in an energy of formation grows with each atom.", "A random 162 steps were searched again on PET-MAD alone, about three times as hard and from another seed. In rev-vdW-DF2 its top was over 0.1 eV lower (about 14% of a typical barrier) in 24, and that much higher in 11. Only 10 of the lower ones were converged saddles that lead to the products, and those were at most 0.5 eV lower.", "As a test of the program alone, VASP made r²SCAN+rVV10 single points on the same structures for 1099 steps of smaller fragments without spin. Its barriers differed from our DFT code's by a mean 0.004 eV (0.6% of their mean size), and by at most 0.03."], "outcome": "The top is a saddle that was converged on DFT's forces, with a negative curvature along its mode. DFT relaxations from its two sides gave the structures before and after it. Those could stop at 0.05 eV/Å, so either may be a shelf and no true minimum.", "top_above_the_reactants_eV": {"rev-vdW-DF2": 0.94, "r²SCAN+rVV10": 1.03, "optB88-vdW": 0.91, "RPBE": 0.95, "range": "0.12 eV, 13% of their mean size (0.12 eV without RPBE)"}, "reaction_energy_eV": {"rev-vdW-DF2": -0.08, "r²SCAN+rVV10": -0.04, "optB88-vdW": -0.15, "RPBE": -0.04, "range": "0.11 eV, of values near zero (0.11 eV without RPBE)", "signs": "agree"}, "rates": {"about": "By transition-state theory, at kT/h over the highest in free energy of the top and the two sides, with no tunnelling, diffusion or count of equivalent paths. Where two fragments meet, a constant is per site, and is to be multiplied by both coverages. The adsorbate's atoms vibrate harmonically on a rigid slab, with imaginary modes and those under 50 cm⁻¹ raised to that, which understates the entropy of what is loosely bound.", "°C": [200, 300, 400], "forward": {"rev-vdW-DF2_zero_point_change_to_the_top_eV": -0.06, "rev-vdW-DF2_prefactor_over_the_top_at_300_°C_per_s": "8.3e+12", "log10_rate_constant_per_s": {"rev-vdW-DF2": [3.4, 5.1, 6.3], "r²SCAN+rVV10": [2.5, 4.3, 5.7], "optB88-vdW": [3.8, 5.4, 6.6], "RPBE": [3.3, 5.0, 6.3], "range": [1.3, 1.1, 0.9], "range_without_RPBE": [1.3, 1.1, 0.9]}}, "backward": {"rev-vdW-DF2_zero_point_change_to_the_top_eV": -0.04, "rev-vdW-DF2_prefactor_over_the_top_at_300_°C_per_s": "1.0e+13", "log10_rate_constant_per_s": {"rev-vdW-DF2": [2.5, 4.4, 5.7], "r²SCAN+rVV10": [1.9, 3.9, 5.3], "optB88-vdW": [2.1, 4.0, 5.4], "RPBE": [2.8, 4.6, 5.9], "range": [0.9, 0.7, 0.6], "range_without_RPBE": [0.6, 0.5, 0.4]}}}, "in_rev-vdW-DF2": {"apart": {"BN*": "B to 2 Nb and 2 Si; N to 2 Nb and 1 Si", "B*": "B to 3 Nb and 3 Si", "N*": "N to 2 Nb and 1 Si"}, "along_the_path": {"before": {"eV_against_the_top_on_the_structures_mesh": -0.38, "parting_B1–N2_Å": 1.52, "bonded": "B to 3 Nb and 3 Si; N to 2 Nb and 1 Si"}, "top": {"eV_against_the_top_on_the_structures_mesh": 0.0, "parting_B1–N2_Å": 2.1, "bonded": "B to 3 Nb and 3 Si; N to 2 Nb and 1 Si"}, "after": {"eV_against_the_top_on_the_structures_mesh": -0.32, "parting_B1–N2_Å": 2.92, "bonded": "B to 3 Nb and 3 Si; N to 2 Nb and 1 Si"}}, "at_the_top": {"bonds_to_the_slab_Å": {"B1–Si(s)": [1.96, 2.05, 2.33], "B1–Nb(s)": [2.48, 2.56, 2.59], "N2–Si(s)": [1.76], "N2–Nb(s)": [2.02, 2.28]}, "bader_charge_e": -2.73, "bader_charges_e": {"B1": -1.12, "N2": -1.61}, "work_function_eV": {"clean": 4.98, "with_it": 4.89}, "d_band_centre_of_the_bonded_atoms_when_clean_eV": 0.61, "largest_move_of_a_slab_atom_Å": 0.97, "wavenumbers_cm-1": "271i 322 374 402 598 642", "structure_Å": "B1 0.00 0.00 -0.33; N2 -0.61 2.00 -0.09; Si(s) 0.45 -0.20 -2.23; Nb(s) 1.13 2.21 -1.09; Nb(s) -1.95 -1.29 -1.17; Nb(s) 2.47 -0.59 -0.69; Si(s) -2.08 1.02 -0.07; Si(s) 0.29 -1.96 0.19; Nb(s) -1.78 3.34 -1.52"}}, "notes_on_the_results": {"doubts": ["N* moves an atom of the slab by 0.78 Å, so it doesn't simply lie on the face as that was cut.", "The top moves an atom of the slab by 0.97 Å, so it doesn't simply lie on the face as that was cut."]}, "run_times": ["a search for a fragment's poses with the learned potential PET-MAD (89 atoms): 198 s on 16 vCPUs (AMD EPYC).", "a search for a step's saddles with the learned potential PET-MAD (89 atoms): 720 s on 16 vCPUs (AMD EPYC).", "rev-vdW-DF2 search for a saddle and its ends in our DFT code, with the learned potential PET-MAD choosing the steps (89 atoms): 280 s on 16 vCPUs (AMD EPYC).", "rev-vdW-DF2 relaxation of a slab in our DFT code (87 atoms): 33 s on 16 vCPUs (AMD EPYC).", "rev-vdW-DF2 single point on a slab in our DFT code, with a search for lower electronic states, 3 runs (87 to 89 atoms): 16 to 177 s each on 16 vCPUs (AMD EPYC).", "r²SCAN+rVV10 single point on a slab in our DFT code, with a search for lower electronic states, 2 runs (87 to 89 atoms): 126 to 131 s each on 16 vCPUs (AMD EPYC).", "optB88-vdW single point on a slab in our DFT code, with a search for lower electronic states, 2 runs (87 to 89 atoms): 36 to 102 s each on 16 vCPUs (AMD EPYC, Intel Xeon).", "RPBE single point on a slab in our DFT code, with a search for lower electronic states, 2 runs (87 to 89 atoms): 31 to 53 s each on 16 vCPUs (AMD EPYC).", "searches for saddles and their ends with a learned potential, and not DFT (89 atoms): 19 s on one shared H100.", "rev-vdW-DF2 force constants of an adsorbate by finite differences in our DFT code (89 atoms): 221 s on 16 vCPUs (AMD EPYC)."]}